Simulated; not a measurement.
{"step": "SiFI2* → SiI2* + F*", "face": "C54-TiSi₂(111)", "about": "Part of a network of reactions for the thermal atomic layer deposition of TiSi2 on itself. The slab was cut from the crystal at rev-vdW-DF2's lattice (a = 4.805, b = 8.267, c = 8.541 Å), and is 6.9 Å thick, with its lowest 42% of atoms held and Si outermost. In rev-vdW-DF2 it had the lowest surface energy of 26 endings of 9 low-index faces that aren't polar, each in its smallest cell, at chemical potentials midway between those of the film's equilibria with its two neighbouring solids. In rev-vdW-DF2's tests of this slab with Cl, CO and an adatom, a finer k-mesh than the energies' moved an energy of adsorption by up to 0.01 eV (1.1%), a wider cell (where the site was the same) by 0.006 eV (0.5%), and more held layers by 0.04 eV (3.5%), where the percentages are of those energies' mean size. The film is taken to be this form of the crystal, though it may grow in another, or be amorphous.", "method": "Plane-wave PAW DFT in our DFT code. rev-vdW-DF2 made the structures and vibrations, from starts that learned potentials proposed, and r²SCAN+rVV10, optB88-vdW and RPBE are single points on those structures. optB88-vdW is close kin to rev-vdW-DF2, so their agreement shows little, and RPBE has no dispersion, so it binds large fragments too weakly. A star marks what is adsorbed. Each fragment is alone in its cell on a clean face, where a film that grows is crowded and rough. Energies are electronic, with no zero-point energy unless they say so. The slab is Ti24Si48, with its lowest 30 atoms held, in a cell of 1.36 nm² by 22.5 Å, with a dipole correction. Its k-mesh is 2×2 shifted for structures and 3×3 for energies, which are extrapolated from a Gaussian smearing of 0.2 eV. Each energy had a search for lower electronic states. rev-vdW-DF2's also tested for a magnet, and the other methods have spin only where it found one. Wavenumbers are with the slab held still, so by the reduced mass the stretch of a bond to one of its atoms is too low, by up to about half where that atom is much the lighter. Reactants and products are each at their lowest found, and apart, from runs that aren't among those timed here. Atoms count as bonded within 1.22 times the sum of their covalent radii plus 0.1 Å, and hollows of different stacking aren't told apart.", "search": "The learned potential PET-MAD began 18 scans and 40 guesses with the bonds half made, and refined the lowest, which it also tried at 24 other places. Another learned potential climbed from 32 copies of the lowest tops. DFT tried 3 of the lowest paths, and a lower one may exist. Moves between sites and conformers are taken to be faster than the step. One calculator jumped between all these structures, which is the likely cause of any warning on its trajectory's energy.", "known_errors": ["Against 15 barriers of small molecules on Ru, Rh, Ir and NiAl, derived from measurements (three are those of functionals that match molecular beams, one of them RPBE), the mean absolute error was 0.41 eV (46% of the mean size) in rev-vdW-DF2, 0.50 (55%) in r²SCAN+rVV10, 0.35 (39%) in optB88-vdW and 0.16 (18%) in RPBE. On average rev-vdW-DF2 put the 7 from the gas 0.56 eV (77%) too low, the 5 splittings on the surface 0.29 eV (31%) too low and the 3 recombinations 0.28 eV (22%) too high. In rev-vdW-DF2, 29 differences between them of over 0.2 eV (0.87 on average) were 58% off, and 86% had the right sign. So rev-vdW-DF2 missed our pass mark (0.2 eV and 25%, with differences under 50% off and 85% right in sign). RPBE met it. Trends between faces are barely tested. No measured case had a halogen, a precursor or a large ligand, or was on Mo or a silicide.", "A random 162 steps were searched again on PET-MAD alone, about three times as hard and from another seed. In rev-vdW-DF2 its top was over 0.1 eV lower (about 14% of a typical barrier) in 24, and that much higher in 11. Only 10 of the lower ones were converged saddles that lead to the products, and those were at most 0.5 eV lower.", "As a test of the program alone, VASP made r²SCAN+rVV10 single points on the same structures for 1099 steps of smaller fragments without spin. Its barriers differed from our DFT code's by a mean 0.004 eV (0.6% of their mean size), and by at most 0.03."], "outcome": "The top is a saddle that was converged on DFT's forces, with a negative curvature along its mode. DFT relaxations from its two sides gave the structures before and after it. Those could stop at 0.05 eV/Å, so either may be a shelf and no true minimum.", "top_above_the_reactants_eV": {"rev-vdW-DF2": 0.53, "r²SCAN+rVV10": 0.59, "optB88-vdW": 0.52, "RPBE": 0.51, "range": "0.08 eV, 15% of their mean size (0.07 eV without RPBE)"}, "reaction_energy_eV": {"rev-vdW-DF2": 0.25, "r²SCAN+rVV10": 0.3, "optB88-vdW": 0.26, "RPBE": 0.14, "range": "0.16 eV, 67% of their mean size (0.05 eV without RPBE)", "signs": "agree"}, "rates": {"about": "By transition-state theory, at kT/h over the highest in free energy of the top and the two sides, with no tunnelling, diffusion or count of equivalent paths. Where two fragments meet, a constant is per site, and is to be multiplied by both coverages. The adsorbate's atoms vibrate harmonically on a rigid slab, with imaginary modes and those under 50 cm⁻¹ raised to that, which understates the entropy of what is loosely bound.", "°C": [200, 300, 400], "forward": {"rev-vdW-DF2_zero_point_change_to_the_top_eV": -0.03, "rev-vdW-DF2_prefactor_over_the_top_at_300_°C_per_s": "3.9e+12", "log10_rate_constant_per_s": {"rev-vdW-DF2": [7.2, 8.2, 8.9], "r²SCAN+rVV10": [6.5, 7.6, 8.3], "optB88-vdW": [7.2, 8.2, 8.9], "RPBE": [7.4, 8.3, 9.0], "range": [0.9, 0.7, 0.7], "range_without_RPBE": [0.7, 0.6, 0.6]}}, "backward": {"rev-vdW-DF2_zero_point_change_to_the_top_eV": -0.01, "rev-vdW-DF2_prefactor_over_the_top_at_300_°C_per_s": "2.3e+12", "log10_rate_constant_per_s": {"rev-vdW-DF2": [9.5, 10.0, 10.4], "r²SCAN+rVV10": [9.3, 9.9, 10.2], "optB88-vdW": [9.6, 10.1, 10.5], "RPBE": [8.5, 9.2, 9.7], "range": [1.1, 0.9, 0.8], "range_without_RPBE": [0.3, 0.2, 0.3]}}}, "in_rev-vdW-DF2": {"apart": {"SiFI2*": "Si to 1 Si and 1 Ti; I to 1 Si", "F*": "F to 1 Si", "SiI2*": "Si to 2 Si and 1 Ti"}, "along_the_path": {"before": {"eV_against_the_top_on_the_structures_mesh": -0.47, "parting_F1–Si2_Å": 1.63, "bonded": "Si to 1 Si and 1 Ti; I to 1 Si"}, "top": {"eV_against_the_top_on_the_structures_mesh": 0.0, "parting_F1–Si2_Å": 2.13, "bonded": "F to 1 Si; Si to 2 Si and 1 Ti"}, "after": {"eV_against_the_top_on_the_structures_mesh": -0.19, "parting_F1–Si2_Å": 3.09, "bonded": "F to 1 Si; Si to 1 Si and 1 Ti"}}, "at_the_top": {"bonds_to_the_slab_Å": {"F1–Si(s)": [1.78], "Si2–Ti(s)": [2.49], "Si2–Si(s)": [2.77, 2.83]}, "own_bonds_Å": {"F1–Si2": 2.13, "Si2–I3": 2.51, "Si2–I4": 2.49}, "bader_charge_e": -0.85, "bader_charges_e": {"F1": -0.89, "Si2": 0.89, "I3": -0.43, "I4": -0.42}, "work_function_eV": {"clean": 4.68, "with_it": 4.97}, "d_band_centre_of_the_bonded_atoms_when_clean_eV": 1.13, "largest_move_of_a_slab_atom_Å": 0.25, "wavenumbers_cm-1": "161i 20 26 31 57 61 110 147 185 326 366 424", "structure_Å": "F1 0.00 0.00 1.83; Si2 -1.39 -1.57 1.48; I3 -3.11 -0.49 2.95; I4 -0.32 -3.26 2.97; Si(s) -0.11 0.58 0.15; Ti(s) -1.44 -1.44 -1.01; Si(s) -3.10 -3.15 -0.01"}}, "run_times": ["a search for a fragment's poses with the learned potential PET-MAD (76 atoms): 468 s on 16 vCPUs (Intel Xeon).", "a search for a step's saddles with the learned potential PET-MAD (76 atoms): 806 s on 16 vCPUs (AMD EPYC).", "rev-vdW-DF2 search for a saddle and its ends in our DFT code, with the learned potential PET-MAD choosing the steps, 2 runs (76 atoms): 357 to 486 s each on 16 vCPUs (AMD EPYC, Intel Xeon).", "rev-vdW-DF2 relaxation of a slab in our DFT code (72 atoms): 25 s on 16 vCPUs (AMD EPYC).", "rev-vdW-DF2 single point on a slab in our DFT code, with a search for lower electronic states, 3 runs (72 to 76 atoms): 15 to 222 s each on 16 vCPUs (AMD EPYC).", "r²SCAN+rVV10 single point on a slab in our DFT code, with a search for lower electronic states, 2 runs (72 to 76 atoms): 68 to 142 s each on 16 vCPUs (AMD EPYC).", "optB88-vdW single point on a slab in our DFT code, with a search for lower electronic states, 2 runs (72 to 76 atoms): 23 to 37 s each on 16 vCPUs (AMD EPYC).", "RPBE single point on a slab in our DFT code, with a search for lower electronic states, 2 runs (72 to 76 atoms): 31 to 32 s each on 16 vCPUs (AMD EPYC).", "searches for saddles and their ends with a learned potential, and not DFT (76 atoms): 14 s on one shared H100.", "rev-vdW-DF2 force constants of an adsorbate by finite differences in our DFT code (76 atoms): 285 s on 16 vCPUs (AMD EPYC)."]}